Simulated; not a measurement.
{"formula": "Ag3SbS4", "space_group": "Pmn2_1", "property": "second-order optical susceptibility", "method": {"name": "r²SCAN perturbation theory to third order, for the electrons at low frequency with the ions held", "program": "The DFT code, with our own scripts for the figures over directions", "known_error": "The error of these figures isn't known, since our tests against measurement counted no such run."}, "notes": ["The response has local fields but no excitons, and keeps r²SCAN's own gap, which is about 0.5 eV on its k-mesh, though a mesh can miss the band edges.", "The values leave out spin–orbit coupling.", "The remaining notes are on the crystal's structure and ground state.", "r²SCAN puts Cu's and Ag's filled d levels too high, so such a compound's gap is typically 0.6 to 1.1 eV too narrow, and can close."], "caution": "Some of these results are doubtful; see the notes after them.", "values": {"powder_d_pm_per_V": null, "largest_d_with_pump_and_harmonic_polarised_alike_pm_per_V": null}, "structure": {"cell": {"a": 8.063, "b": 7.106, "c": 6.762}, "sites": [["Ag", "2a", 0, 0.1532, 0], ["Ag", "4b", 0.2424, 0.3209, 0.4792], ["Sb", "2a", 0, 0.8233, 0.4928], ["S", "2a", 0, 0.1339, 0.6206], ["S", "2a", 0, 0.8206, 0.1428], ["S", "4b", 0.2404, 0.6618, 0.6065]], "relaxed_in": "r²SCAN", "starting_structure": "a calculated one from the Open Quantum Materials Database"}, "ground_state": {"method": "r²SCAN", "program": "dft", "energy_above_hull_meV_per_atom": 9, "magnetic_order": "none"}, "notes_on_the_results": {"notes": ["This run failed a check, so its figures are only in these notes, as calculated, and aren't given as values. In r²SCAN the least direct gap is only 0.52 eV, under our limit of 0.7 eV, below which a response of third order depends strongly on the gap, and may not be converged.", "d = χ⁽²⁾/2 in pm/V, with x, y and z along a, b and c: d₃₃ = −123, d₃₂ = +48.1, d₃₁ = +9.03, and symmetry gives the rest.", "Kurtz and Perry's root mean square over orientations, as for a powder, is 54.0 pm/V. With the pump and its harmonic polarised alike, d reaches 123 pm/V, along c.", "The electrons' refractive index at low frequency is 2.802 for light polarised along a, 2.802 along b and 2.851 along c. Miller's ratio, the powder's d over the cube of the mean susceptibility of 6.94, is 0.161 pm/V. The run bounds its own numerical error at 0.17 pm/V in an entry of d."]}, "run_times": {"this_property": ["r²SCAN DFPT Raman tensors and χ⁽²⁾ with their ground state (16 atoms, 48 k-points, 252-point k-mesh for the density and further k-points of its own for the field's response): 42 min on 16 vCPUs (Intel Xeon)."]}}